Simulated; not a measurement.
{"formula": "Cs3Sn2I2Br5", "space_group": "I4/mmm", "property": "Bader charges", "method": {"name": "r²SCAN+rVV10, with Bader's analysis of the density", "program": "our DFT code", "known_error": "In our tests on over 100 crystals, our DFT code's and VASP's mean charges of an element differed by 0.01 e in the median, and by about 0.3 e at most, in perchlorates, where our DFT code's match a calculation with all the electrons."}, "notes": ["A Bader charge is not an oxidation state: in a salt it's usually smaller, and in an alloy it also counts how the atoms share the space.", "Our own script averages the atoms' charges, and gives any maximum of the density on a bond between two like atoms of a non-metal or metalloid to those atoms.", "The values leave out spin–orbit coupling.", "The remaining notes are on the crystal's structure and ground state.", "With spin–orbit coupling a gap in r²SCAN+rVV10 is usually too narrow, so it needn't be nearer the real one than the gap without."], "caution": "The crystal's structure or ground state is in some doubt; see the notes after the results.", "values": {"mean_charges_e": {"Cs": 0.86, "Sn": 1.14, "I": -0.7, "Br": -0.69}, "mean_basin_volumes_Å3": {"Cs": 42.0, "Sn": 22.2, "I": 60.8, "Br": 39.9}}, "structure": {"cell": {"a": 5.773, "c": 30.253}, "sites": [["Cs", "2a", 0, 0, 0], ["Cs", "4e", 0, 0, 0.1744], ["Sn", "4e", 0, 0, 0.4033], ["I", "4e", 0, 0, 0.3002], ["Br", "2b", 0, 0, 0.5], ["Br", "8g", 0, 0.5, 0.0918]], "relaxed_in": "r²SCAN+rVV10", "starting_structure": "a calculated one from the Alexandria database"}, "ground_state": {"method": "r²SCAN+rVV10", "program": "our DFT code", "energy_above_hull_meV_per_atom": 0, "magnetic_order": "none"}, "notes_on_the_results": {"notes": ["The basins leave out 2% of the cell, where the density is under 0.001 electrons per bohr³.", "The remaining notes are on the crystal's structure and ground state.", "At its size, the gap in r²SCAN+rVV10 is typically 20 to 40% too narrow, by our tests, and can be under half the real one."]}, "run_times": {"this_property": ["Our DFT code, r²SCAN+rVV10 single point with Bader charges (12 atoms, 100 k-points): 40 s on 4 vCPUs (Intel Xeon)."]}}